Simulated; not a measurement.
{"formula": "PrCuS2", "space_group": "P2_1/c", "property": "lattice thermal conductivity", "of": {"temperature_K": 300}, "method": {"name": "the phonons' Boltzmann equation with three-phonon, four-phonon and isotope scattering, and wave-like tunnelling between branches, on forces from r²SCAN", "program": "Our DFT code, phono3py 4.13 and FourPhonon 1.3, with our own scripts for the force constants", "known_error": "In our test of r²SCAN near 300 K on 7 crystals with such strongly damped phonons, it was typically a factor of 1.4 from the measured value, and mostly too low."}, "notes": ["The conductivity is a mean over directions, for the perfect lattice as it is at 0 K, whether or not that survives to this temperature.", "The force constants were fitted to the forces in 86 randomly displaced supercells, with Born charges found by perturbation theory in our DFT code with r²SCAN.", "The strongest bonds set the cubic forces' share, which says little of a loosely held atom.", "The carriers' medians are weighted by the heat that each mode carries, and that of the free path needn't be the product of the other two. These medians follow whichever modes still carry the heat, so more scattering can raise them.", "Branches are counted from the lowest at each wavevector.", "The phonons' mesh has 441 wavevectors, and a listed mode's share of the heat is that of all its equivalent wavevectors together. The modes nearest Γ also stand for the longer waves that the mesh misses, so their shares, and those of the lowest frequencies, depend on the mesh. The four-phonon rates are sampled at random, so the lifetime and share of a mode that is scattered mostly that way can be far off.", "Tunnelling between branches is in the conductivity, and is left out of the shares of the heat and of the medians.", "The 4f levels of Pr, which scatter phonons and hold heat in a real crystal, are left out.", "Wavevectors q are in the reciprocal axes of the conventional cell.", "Our tests of these vibrations against measurement had no crystal with a partly filled 4f shell in the core.", "The remaining notes are on the crystal's structure and ground state.", "Pr is calculated as trivalent, with its 4f electrons held in the core, so their moment and levels are left out. Its PAW file is pslibrary's, regenerated with an added f projector that was set by agreement with VASP.", "r²SCAN puts Cu's and Ag's filled d levels too high, so such a compound's gap is typically 0.6 to 1.1 eV too narrow, and can close."], "caution": "Some of these results are doubtful; see the notes after them.", "values": {"conductivity_W_per_m_K": 1.2, "conductivity_by_axis_W_per_m_K": {"a": 1.1, "b": 1.3, "c": 1.2}, "isotopically_pure_conductivity_W_per_m_K": 1.2, "conductivity_in_100_nm_grains_W_per_m_K": 0.93, "conductivity_by_axis_within_one_100_nm_grain_W_per_m_K": {"a": 0.83, "b": 1.0, "c": 0.93}, "frequency_below_which_heat_is_carried_in_100_nm_grains_cm-1": {"50%": 43, "90%": 147}, "percent_of_heat_by_the_lowest_three_branches_in_100_nm_grains": 67, "lattice_thermal_diffusivity_mm2_per_s": 0.63, "isochoric_heat_capacity_MJ_per_m3_K": 1.9, "heat_carriers": {"median_free_path_nm": 26, "median_speed_km_per_s": 2.5, "median_lifetime_ps": 8.3, "percent_of_heat_capacity_that_carries_half_the_heat": 0.29}, "frequency_below_which_heat_is_carried_cm-1": {"50%": 34, "90%": 118}, "percent_of_heat_by_frequency_cm-1": {"0 to 25": 28, "25 to 50": 43, "50 to 75": 6, "75 to 100": 9, "100 to 125": 4, "125 to 150": 2, "150 to 175": 0, "175 to 200": 0, "200 to 225": 1, "225 to 250": 3, "over 250": 3}, "percent_of_heat_by_branch": {"1": 28, "2": 27, "3": 20, "4": 1, "5": 0, "6": 1, "7 to 48": 23}, "modes_that_carry_the_most_heat": [{"branch": 3, "at": "q = (1/9, 0, 0)", "equivalent_wavevectors": 2, "frequency_cm-1": 25, "speed_km_per_s": 4.3, "lifetime_ps": 38, "percent_of_heat": 6.9}, {"branch": 1, "at": "q = (0, 0, 1/7)", "equivalent_wavevectors": 2, "frequency_cm-1": 18, "speed_km_per_s": 2.6, "lifetime_ps": 51, "percent_of_heat": 4.3}, {"branch": 2, "at": "q = (0, 1/7, 1/7)", "equivalent_wavevectors": 4, "frequency_cm-1": 27, "speed_km_per_s": 2.8, "lifetime_ps": 27, "percent_of_heat": 4.2}, {"branch": 1, "at": "q = (1/9, 0, 0)", "equivalent_wavevectors": 2, "frequency_cm-1": 14, "speed_km_per_s": 2.5, "lifetime_ps": 62, "percent_of_heat": 3.8}, {"branch": 3, "at": "q = (0, 1/7, 0)", "equivalent_wavevectors": 2, "frequency_cm-1": 34, "speed_km_per_s": 5.0, "lifetime_ps": 11, "percent_of_heat": 3.2}, {"branch": 3, "at": "q = (1/9, 1/7, 0)", "equivalent_wavevectors": 4, "frequency_cm-1": 43, "speed_km_per_s": 4.6, "lifetime_ps": 7.2, "percent_of_heat": 2.9}, {"branch": 2, "at": "q = (1/9, 0, 0)", "equivalent_wavevectors": 2, "frequency_cm-1": 17, "speed_km_per_s": 3.0, "lifetime_ps": 32, "percent_of_heat": 2.6}, {"branch": 2, "at": "q = (1/9, 1/7, −1/7)", "equivalent_wavevectors": 4, "frequency_cm-1": 29, "speed_km_per_s": 2.6, "lifetime_ps": 20, "percent_of_heat": 2.5}], "heat_capacity_weighted_anharmonic_linewidth_percent_of_frequency": 6.5, "that_linewidth_without_four_phonon_scattering_percent": 4.1, "cubic_forces_at_classical_thermal_displacements_percent_of_harmonic": 20, "four_phonon_percent_of_heat_carrying_phonons_scattering": 24, "tunnelling_percent_of_conductivity": 22}, "structure": {"cell": {"a": 6.564, "b": 7.242, "c": 6.899, "beta": 97.8}, "sites": [["Pr", "4e", 0.1906, 0.052, 0.3013], ["Cu", "4e", 0.4243, 0.66, 0.4468], ["S", "4e", 0.0886, 0.7253, 0.4983], ["S", "4e", 0.4136, 0.1157, 0.725]], "relaxed_in": "r²SCAN", "starting_structure": "a measured one from the Crystallography Open Database"}, "ground_state": {"method": "r²SCAN", "program": "our DFT code", "energy_above_hull_meV_per_atom": 0, "magnetic_order_without_4f_moments": "none"}, "notes_on_the_results": {"notes": ["The conductivity would be 35% higher without four-phonon scattering, and unchanged in the relaxation-time approximation.", "Our own correction for the longest sound waves, which phono3py's mesh samples poorly, gives 15% of the conductivity.", "The grains' walls are taken to scatter every phonon. The conductivity in grains includes 0.26 W/(m K) of tunnelling, which was calculated again with the walls' scattering added to the modes' widths. The values by axis within one grain include tunnelling.", "Tunnelling isn't calculated again for the mean values without four-phonon scattering and with one isotope of each element, but is held at 0.26 W/(m K).", "By the fitted force constants, the lowest optical mode at Γ is 54 cm⁻¹, with 94% of its kinetic energy on Cu; and the lowest mode of the waves that double the cell, at q = (1/2, 0, 0), is 49 cm⁻¹, with 48% of its kinetic energy on Cu and 43% on Pr. A mode can be low because its atoms are heavy, so these shares needn't show which atom is held most loosely.", "At 300 K its phonons are strongly damped. Heat then also shifts their frequencies, which is left out, and can change the value by a third or more.", "A separate calculation of its harmonic spectrum, by frozen waves, found no imaginary mode at its own wavevectors."]}, "run_times": {"this_property": ["Drawing of randomly displaced supercells: 2 s on 4 vCPUs (AMD EPYC).", "Our DFT code, r²SCAN single point, 90 runs: from 10 s (48 atoms, 6 k-points) to 51 s (80 atoms, 2×2×2 k-mesh) on 16 vCPUs (AMD EPYC), summing to 33 min.", "Our DFT code, r²SCAN DFPT permittivity and Born charges with their ground state (16 atoms, 72 k-points, 640-point k-mesh for the field's response in a reduced basis): 7.5 min on 16 vCPUs (AMD EPYC).", "phono3py and FourPhonon, phonon Boltzmann transport with three-phonon scattering and randomly sampled four-phonon processes, after a fit of force constants to given forces (16 atoms, 441 three-phonon q-points): 6.5 min on 16 vCPUs (AMD EPYC).", "Together these used 13 vCPU-hours."]}}